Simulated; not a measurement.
{"formula": "Ca2MnPt3Ge4", "space_group": "P-4m2", "property": "Bader charges", "method": {"name": "r²SCAN, with Bader's analysis of the density", "program": "our DFT code", "known_error": "In our tests on over 100 crystals, our DFT code's and VASP's mean charges of an element differed by 0.01 e in the median, and by about 0.3 e at most, in perchlorates, where our DFT code's match a calculation with all the electrons."}, "notes": ["Sites are numbered by element in the order of the structure's list, and are given only where an element's atoms differ by 0.05 e or more.", "A Bader charge is not an oxidation state: in a salt it's usually smaller, and in an alloy it also counts how the atoms share the space.", "Our own script averages the atoms' charges, and gives any maximum of the density on a bond between two like atoms of a non-metal or metalloid to those atoms.", "Electrons between the atoms, as in an electride, count as an atom's unless the density has a maximum there.", "The values leave out spin–orbit coupling.", "The remaining notes are on the crystal's structure and ground state.", "r²SCAN can give a metal moments that are too large, or that the real one lacks, and can choose the wrong order."], "caution": "The crystal's structure or ground state is in some doubt; see the notes after the results.", "values": {"mean_charges_e": {"Ca": 1.45, "Mn": 0.64, "Pt": -1.26, "Ge": 0.06}, "charges_of_unlike_sites_e": {"Pt1": -1.18, "Pt2": -1.3, "Ge1": 0.4, "Ge2": 0.41, "Ge3": -0.29}, "mean_basin_volumes_Å3": {"Ca": 13.7, "Mn": 13.9, "Pt": 25.2, "Ge": 17.8}}, "structure": {"cell": {"a": 4.236, "c": 10.479}, "sites": [["Ca", "2g", 0, 0.5, 0.2508], ["Mn", "1a", 0, 0, 0], ["Pt", "1b", 0.5, 0.5, 0], ["Pt", "2g", 0, 0.5, 0.6273], ["Ge", "1c", 0.5, 0.5, 0.5], ["Ge", "1d", 0, 0, 0.5], ["Ge", "2g", 0, 0.5, 0.8646]], "relaxed_in": "r²SCAN", "starting_structure": "a calculated one from the Alexandria database"}, "ground_state": {"method": "r²SCAN", "program": "our DFT code", "energy_above_hull_meV_per_atom": 20, "magnetic_order": "ferromagnetic", "kind_of_order_is_decided_in_this_method": false}, "notes_on_the_results": {"notes": ["The remaining notes are on the crystal's structure and ground state.", "The magnetic order is undecided, since the lowest states are too close to rank with confidence."]}, "run_times": {"this_property": ["Our DFT code, r²SCAN single point with Bader charges (10 atoms, 576 k-points, spin-polarised): 51 s on 16 vCPUs (AMD EPYC)."]}}